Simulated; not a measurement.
{"material": "amorphous SiO₂/largely crystalline HfO₂ with an oxide layer of 50% Al and 50% Mg, at 3.6×10¹⁴ cations/cm²", "family": "thinner and thicker dipole layers between amorphous silica and largely crystalline hafnia", "design": {"dopant": "Mg", "codopant": "Al", "share": 50, "cations": 4}, "added_cations_1e14_per_cm2": {"Al": 1.81, "Mg": 1.81}, "method": "Learned potentials made this structure. NEP89 quenched the two films, and PET-MAD relaxed them, and then, with every mass set to 25 u, melted the middle of the stack at 5000 K, held it at 3200 K for 4.5 ps, cooled it to 1400 K in 9 ps and then to 100 K, and relaxed it. r²SCAN at 500 eV (PAW, Γ point, dipole correction) then relaxed it for up to 12 steps, towards 0.12 eV/Å. Atoms tagged 0 stayed where the potentials put them, and those tagged 2 moved as one body. The undoped stacks' and crystalline oxides' values were calculated beforehand in the DFT code, with the same PAW files. A threshold shift is the vacuum step of a blank, which is the same stack with a layer of HfO₂, less this stack's. The blank's layer has as many cations as this one. What HSE06 adds to the blank is taken from a blank with eight. No cell was tested for whether bonds still join the silica to the hafnia.", "check_against_measurements": "At this dose the method failed its check. With La, Al and Y, mean shifts from the blank were 0.165 V off, where predicting no shift gives 0.166, though the three came out in the measured order. From the stack with no layer, which wasn't the check's zero, they were 0.05 V off. The measured values were interpolated or scaled from other doses, and the other elements and quantities are unchecked at this one. Measured with Al alone, in other stacks: +40 mV for each 10¹⁴/cm² (Suarez-Segovia et al., IEEE Electron Device Letters), and +0.12 V for 0.56 nm of its oxide (Zheng et al., IEEE Transactions on Electron Devices, 2022). Measured with Mg alone, in other stacks: −0.2 V (Ritzenthaler et al., ICICDT 2015) and −0.5 V (Sato et al., VLSI Symposium 2008), both at unknown doses.", "limits": "There is no silicon channel, gate metal or fixed charge, and the layer was put at the interface by hand. The potentials have no explicit long-range electrostatics. PET-MAD's energies favour large dipoles more than r²SCAN's do, so it probably exaggerates differences between layers. The slab's free faces can set its gap. The melt's height is fixed by an assumed volume for each oxide, which the added thickness mostly repeats.", "note": "This is one small glass. Its step scatters from glass to glass by 0.6 to 1.2 V, depending on the layer, so only the mean of many is a prediction. A state's shares are as the DFT code divides it among the atoms, and another division would give other shares.", "zero_of_the_shifts": "The blank only adds HfO₂ to HfO₂, which should shift nothing, yet its vacuum step lies 0.21 ± 0.05 V from that of the stack with no layer, for an unknown cause. So the zero of these shifts is unsure by about that much, and those from the blank were mostly more negative than the measured ones. This layer's mean shift is negative from the blank and positive from the stack with no layer, so the calculation doesn't show which way it moves a threshold.", "threshold_shift_of_all_cells_V": {"mean": -0.054, "standard_error": 0.075, "cells": 126, "mean_from_the_stack_with_no_layer": 0.156}, "r2SCAN": {"vacuum_step_hafnia_less_silica_eV": -1.061, "slab_gap_eV": 4.532, "highest_filled_state_shares": {"O": 0.95, "Si": 0.0, "Hf": 0.05, "Mg": 0.0, "Al": 0.0}, "lowest_empty_state_shares": {"O": 0.4, "Si": 0.0, "Hf": 0.6, "Mg": 0.0, "Al": 0.0}, "threshold_shift_V": -0.353, "largest_force_left_eV_per_angstrom": 0.101, "dopants": {"Al": {"effective_coordination_number": 3.92, "oxygen_bond_angstrom": 1.776, "share_of_its_oxygens_on_Si": 0.88, "share_of_its_oxygens_on_Hf": 0.12}, "Mg": {"effective_coordination_number": 4.21, "oxygen_bond_angstrom": 2.077, "share_of_its_oxygens_on_Si": 0.8, "share_of_its_oxygens_on_Hf": 0.3}}, "Si_O_Si_bridges": 41, "oxygens_on_one_Si": 14, "O_O_bonds": 0}, "structure_from_the_learned_potentials": {"cell_angstrom": [10.5, 10.5, 27.0], "elements": "O O O O O Si Si Si Si O Si Si O O O O O O O O Si Si O O Si Si O O O O Si O O Si Si O O Si O O Si Si Si Si O Si O O O O O O Si Si O O O Si O O O O O Si O O O O O Si O O Hf O Hf Hf Hf Hf O O O O O O O O O O O Hf O O O O O O O O O O O O O O Hf Hf Hf O O O O O Hf Hf Hf O O O O O Hf Hf Hf Hf Hf Hf O Hf O Hf Hf O O O O O Hf Hf O O Hf O O O O O Mg O Al Mg O O Al", "tags": "011010011110010011100101011000111100001111111011100001110000000000111001221111211121211221222121121212211212212121211212122122221122111121222112111111111", "positions_angstrom": [[1.5, 6.109, 8.425], [1.775, 3.174, 11.694], [10.299, 2.947, 10.192], [9.453, 1.032, 5.098], [9.18, 7.594, 12.285], [4.208, 8.184, 6.103], [9.647, 2.476, 5.893], [8.389, 8.715, 13.173], [1.773, 8.216, 13.704], [5.51, 0.614, 11.076], [8.13, 4.884, 9.176], [3.072, 6.487, 8.292], [7.533, 4.379, 7.794], [9.677, 5.057, 8.702], [8.498, 3.562, 5.48], [2.8, 2.696, 7.417], [2.163, 1.566, 9.653], [3.172, 8.585, 14.397], [4.68, 7.428, 12.038], [9.347, 2.106, 7.456], [7.524, 4.675, 6.208], [9.191, 6.511, 11.112], [7.769, 8.031, 7.537], [1.695, 3.028, 14.305], [6.704, 9.218, 7.567], [10.492, 6.438, 8.634], [4.708, 4.695, 17.533], [3.265, 4.152, 5.333], [8.193, 6.123, 5.824], [9.105, 8.671, 5.297], [1.086, 2.146, 10.691], [3.855, 3.954, 12.812], [9.059, 0.508, 9.614], [5.328, 4.062, 13.461], [9.963, 10.041, 5.61], [0.976, 9.902, 5.09], [5.645, 8.907, 6.382], [2.952, 1.328, 8.282], [6.066, 2.595, 13.226], [0.554, 0.794, 11.457], [5.741, 6.942, 13.153], [3.501, 7.9, 11.069], [9.128, 3.515, 11.192], [2.636, 2.905, 13.03], [9.511, 5.01, 11.746], [2.338, 2.895, 5.861], [7.849, 3.68, 10.212], [3.442, 6.838, 9.855], [6.909, 8.045, 13.151], [3.351, 7.867, 7.456], [0.69, 3.065, 5.728], [9.98, 10.101, 7.232], [4.397, 5.188, 5.971], [4.97, 10.3, 9.801], [5.923, 9.228, 9.032], [5.162, 7.058, 14.663], [5.934, 4.643, 5.768], [2.359, 10.478, 5.705], [3.961, 5.355, 7.539], [3.424, 9.337, 5.283], [2.252, 0.192, 7.337], [2.692, 1.472, 5.11], [4.458, 0.77, 8.545], [8.807, 7.499, 6.43], [10.143, 7.243, 7.293], [4.354, 6.725, 5.356], [10.305, 7.13, 10.087], [7.88, 6.237, 10.108], [6.119, 5.372, 12.865], [9.003, 0.622, 8.013], [7.481, 0.161, 7.584], [3.686, 9.439, 10.486], [3.978, 4.949, 21.481], [5.128, 3.198, 21.906], [10.404, 10.247, 15.474], [5.748, 3.148, 16.552], [0.388, 6.508, 16.109], [4.803, 9.193, 15.32], [10.378, 3.208, 21.91], [9.7, 1.63, 14.996], [1.432, 6.64, 18.192], [1.811, 3.195, 18.073], [2.686, 3.206, 21.857], [1.729, 4.971, 16.144], [5.448, 4.949, 20.092], [6.914, 3.138, 18.263], [9.751, 4.801, 15.95], [5.447, 8.451, 20.09], [10.374, 10.207, 21.905], [7.868, 8.517, 17.73], [7.933, 10.205, 21.855], [7.975, 8.455, 19.898], [5.449, 1.452, 20.087], [8.406, 10.173, 12.451], [2.683, 10.203, 21.852], [9.163, 10.136, 17.148], [8.811, 2.275, 12.189], [2.727, 1.458, 19.897], [7.156, 1.788, 15.977], [2.725, 8.456, 19.893], [8.976, 8.966, 14.655], [5.125, 10.202, 21.902], [5.123, 6.7, 21.905], [7.105, 4.915, 16.306], [5.62, 6.315, 16.563], [1.313, 10.208, 20.379], [2.669, 1.282, 17.715], [7.976, 4.954, 19.9], [10.374, 6.704, 21.906], [3.787, 7.03, 17.169], [7.931, 6.708, 21.856], [6.898, 10.26, 18.315], [6.567, 3.202, 20.38], [8.135, 1.38, 17.707], [1.317, 3.208, 20.382], [6.767, 6.698, 18.265], [9.208, 6.876, 17.351], [7.978, 1.457, 19.899], [1.565, 10.191, 18.394], [7.935, 3.205, 21.857], [2.804, 5.074, 17.79], [3.976, 8.451, 21.478], [9.226, 8.454, 21.483], [8.48, 4.856, 17.658], [6.563, 6.701, 20.381], [9.229, 4.954, 21.484], [2.682, 6.706, 21.848], [3.981, 1.451, 21.481], [3.7, 9.876, 16.895], [0.486, 3.085, 15.941], [6.564, 10.203, 20.38], [0.198, 8.456, 20.093], [1.271, 1.177, 16.311], [4.231, 2.003, 16.836], [6.385, 8.354, 16.386], [2.176, 8.191, 12.038], [9.23, 1.457, 21.484], [2.435, 8.501, 17.722], [0.199, 1.46, 20.094], [2.727, 4.951, 19.895], [1.312, 6.705, 20.377], [0.955, 8.55, 16.354], [3.32, 1.382, 12.81], [0.197, 4.956, 20.091], [9.47, 2.956, 17.61], [0.946, 6.954, 14.214], [7.94, 1.797, 14.054], [0.984, 9.665, 13.744], [9.246, 0.686, 11.323], [2.085, 10.368, 12.222], [5.084, 4.298, 15.024], [5.442, 0.001, 14.046], [5.126, 1.101, 12.723]]}, "structure_after_r2SCAN": {"cell_angstrom": [10.5, 10.5, 27.0], "elements": "O O O O O Si Si Si Si O Si Si O O O O O O O O Si Si O O Si Si O O O O Si O O Si Si O O Si O O Si Si Si Si O Si O O O O O O Si Si O O O Si O O O O O Si O O O O O Si O O Hf O Hf Hf Hf Hf O O O O O O O O O O O Hf O O O O O O O O O O O O O O Hf Hf Hf O O O O O Hf Hf Hf O O O O O Hf Hf Hf Hf Hf Hf O Hf O Hf Hf O O O O O Hf Hf O O Hf O O O O O Mg O Al Mg O O Al", "tags": "011010011110010011100101011000111100001111111011100001110000000000111001221111211121211221222121121212211212212121211212122122221122111121222112111111111", "positions_angstrom": [[1.5, 6.109, 8.425], [1.914, 3.052, 11.745], [10.445, 2.87, 10.184], [9.453, 1.032, 5.098], [9.341, 7.444, 12.311], [4.208, 8.184, 6.103], [9.647, 2.476, 5.893], [8.582, 8.563, 13.208], [2.068, 7.973, 13.628], [5.715, 0.559, 10.981], [8.182, 4.795, 9.179], [3.072, 6.487, 8.292], [7.533, 4.379, 7.794], [9.713, 5.004, 8.668], [8.498, 3.562, 5.48], [2.8, 2.696, 7.417], [2.243, 1.501, 9.682], [3.472, 8.413, 14.276], [4.969, 7.308, 11.87], [9.347, 2.106, 7.456], [7.524, 4.675, 6.208], [9.272, 6.389, 11.117], [7.769, 8.031, 7.537], [2.053, 2.699, 14.298], [6.704, 9.218, 7.567], [10.489, 6.408, 8.61], [5.146, 4.312, 17.386], [3.265, 4.152, 5.333], [8.193, 6.123, 5.824], [9.105, 8.671, 5.297], [1.193, 2.054, 10.745], [4.103, 3.761, 12.741], [9.104, 0.461, 9.609], [5.596, 3.886, 13.344], [9.963, 10.041, 5.61], [0.976, 9.902, 5.09], [5.645, 8.907, 6.382], [2.952, 1.328, 8.282], [6.3, 2.408, 13.169], [0.679, 0.664, 11.455], [5.972, 6.748, 13.0], [3.718, 7.802, 11.009], [9.243, 3.392, 11.163], [2.899, 2.693, 12.971], [9.612, 4.888, 11.716], [2.338, 2.895, 5.861], [7.972, 3.54, 10.171], [3.569, 6.764, 9.804], [7.083, 7.922, 13.131], [3.351, 7.867, 7.456], [0.69, 3.065, 5.728], [9.98, 10.101, 7.232], [4.397, 5.188, 5.971], [5.028, 10.292, 9.763], [5.926, 9.178, 9.005], [5.361, 6.776, 14.493], [5.934, 4.643, 5.768], [2.359, 10.478, 5.705], [3.961, 5.355, 7.539], [3.424, 9.337, 5.283], [2.252, 0.192, 7.337], [2.692, 1.472, 5.11], [4.458, 0.77, 8.545], [8.807, 7.499, 6.43], [10.143, 7.243, 7.293], [4.354, 6.725, 5.356], [10.305, 7.085, 10.063], [7.93, 6.115, 10.152], [6.365, 5.188, 12.683], [9.003, 0.622, 8.013], [7.481, 0.161, 7.584], [3.804, 9.388, 10.509], [4.422, 4.549, 21.283], [5.572, 2.798, 21.708], [10.794, 9.942, 15.435], [6.148, 2.804, 16.332], [0.797, 6.148, 15.984], [5.186, 8.904, 15.139], [10.822, 2.807, 21.712], [10.056, 1.289, 14.979], [1.851, 6.266, 18.013], [2.219, 2.803, 17.867], [3.13, 2.805, 21.659], [2.143, 4.628, 15.991], [5.892, 4.549, 19.894], [7.274, 2.746, 18.06], [10.162, 4.443, 15.855], [5.891, 8.051, 19.892], [10.818, 9.806, 21.707], [8.253, 8.15, 17.514], [8.376, 9.805, 21.658], [8.418, 8.055, 19.7], [5.893, 1.052, 19.889], [8.611, 10.064, 12.531], [3.127, 9.802, 21.655], [9.604, 9.778, 17.112], [8.983, 2.142, 12.161], [3.171, 1.057, 19.7], [7.519, 1.394, 15.815], [3.169, 8.056, 19.695], [9.194, 8.744, 14.679], [5.569, 9.801, 21.705], [5.567, 6.299, 21.707], [7.522, 4.542, 16.086], [5.992, 5.934, 16.329], [1.757, 9.807, 20.182], [3.138, 0.879, 17.529], [8.42, 4.553, 19.702], [10.818, 6.304, 21.708], [4.188, 6.618, 17.013], [8.375, 6.308, 21.658], [7.285, 9.876, 18.112], [7.01, 2.801, 20.182], [8.538, 1.019, 17.534], [1.76, 2.808, 20.184], [7.203, 6.282, 18.047], [9.619, 6.539, 17.183], [8.422, 1.057, 19.701], [2.003, 9.802, 18.207], [8.379, 2.805, 21.659], [3.248, 4.705, 17.608], [4.42, 8.05, 21.28], [9.67, 8.054, 21.286], [8.845, 4.537, 17.492], [7.006, 6.301, 20.183], [9.673, 4.554, 21.286], [3.126, 6.306, 21.651], [4.425, 1.051, 21.283], [4.154, 9.515, 16.775], [0.898, 2.75, 15.943], [7.008, 9.802, 20.182], [0.641, 8.056, 19.896], [1.697, 0.795, 16.179], [4.611, 1.669, 16.54], [6.748, 7.965, 16.182], [2.406, 7.97, 11.968], [9.674, 1.056, 21.287], [2.864, 8.12, 17.551], [0.643, 1.06, 19.896], [3.171, 4.551, 19.698], [1.755, 6.305, 20.179], [1.371, 8.193, 16.203], [3.552, 1.184, 12.667], [0.641, 4.555, 19.894], [9.85, 2.613, 17.525], [1.301, 6.652, 14.086], [8.304, 1.38, 13.971], [1.216, 9.383, 13.642], [9.384, 0.554, 11.307], [2.268, 10.176, 12.114], [5.427, 4.156, 14.918], [5.725, -0.192, 13.919], [5.355, 0.94, 12.651]]}, "run_times": ["melt and quench of 2 cells with the learned potential PET-MAD, 64 runs (153 atoms): 1,910 to 5,342 s each on 4 vCPUs (AMD EPYC, Intel Xeon).", "r²SCAN relaxation, 128 runs (153 atoms): 105 to 599 s each on 16 vCPUs (AMD EPYC, Intel Xeon).", "HSE06 single point, 3 runs (153 atoms): 315 to 392 s each on 16 vCPUs (AMD EPYC)."]}